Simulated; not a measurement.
{"fragment": "TiI3", "formula": "TiI3", "face": "TiSi(210)", "about": "Part of a network of reactions for the thermal atomic layer deposition of TiSi on itself. The slab was cut from the crystal at rev-vdW-DF2's lattice (a = 6.520, b = 3.632, c = 4.994 Å), and is 8.2 Å thick, with its lowest 56% of atoms held and Si outermost. In rev-vdW-DF2 it had the lowest surface energy of 38 endings of 9 low-index faces that aren't polar, each in its smallest cell, at chemical potentials midway between those of the film's equilibria with its two neighbouring solids. In rev-vdW-DF2's tests of this slab with Cl, CO and an adatom, a finer k-mesh than the energies' moved an energy of adsorption by up to 0.005 eV (0.3%), a wider cell (where the site was the same) by 0.006 eV (0.4%), and more held layers by 0.03 eV (1.6%), where the percentages are of those energies' mean size.", "method": "Plane-wave PAW DFT. rev-vdW-DF2 made the structures and vibrations, from starts that learned potentials proposed, and r²SCAN+rVV10, optB88-vdW and RPBE are single points on those structures. optB88-vdW is close kin to rev-vdW-DF2, so their agreement shows little, and RPBE has no dispersion, so it binds large fragments too weakly. A star marks what is adsorbed. Each fragment is alone in its cell on a clean face, where a film that grows is crowded and rough. Energies are electronic, with no zero-point energy unless they say so. The slab is Ti32Si32, with its lowest 36 atoms held, in a cell of 0.97 nm² by 25 Å, with a dipole correction. Its k-mesh is 2×2 shifted for structures and 3×3 shifted for energies, which are extrapolated from a Gaussian smearing of 0.2 eV. Each energy had a search for lower electronic states. rev-vdW-DF2's also tested for a magnet, and the other methods have spin only where it found one. Free molecules and solids were relaxed in rev-vdW-DF2 too, in cells and meshes of their own, and each method has one cutoff for them and the slab. Atoms count as bonded within 1.22 times the sum of their covalent radii plus 0.1 Å, and hollows of different stacking aren't told apart. Wavenumbers are with the slab held still, so by the reduced mass the stretch of a bond to one of its atoms is too low, by up to about half where that atom is much the lighter.", "search": "The learned potential PET-MAD relaxed 112 starts, which were made by docking it at random sites. It then tried 64 changes to the lowest. Another learned potential relaxed 144 more starts. DFT relaxed 4 of the proposed structures.", "known_errors": ["Against 9 binding energies of H, O and small molecules on Ru, Rh and Ir, derived from measurements, the mean absolute error was 0.33 eV (29% of the mean size) in rev-vdW-DF2, 0.49 (43%) in r²SCAN+rVV10, 0.33 (29%) in optB88-vdW and 0.29 (25%) in RPBE. In rev-vdW-DF2, all of them were too strong. RPBE's error is mostly that of NH₃ and two alkanes, which it binds too weakly or not at all. In rev-vdW-DF2, 7 differences between them of over 0.2 eV (0.61 on average) were 25% off, and 100% had the right sign. So rev-vdW-DF2 missed our pass mark (0.2 eV and 25%, with differences under 50% off and 85% right in sign). Trends between faces are barely tested. No measured case had a halogen, a precursor or a large ligand, or was on Mo or a compound.", "In all 26 whole reactions that were checked against tabulated enthalpies (of metal halides, carbonyls and RuO₄), all four methods put the way from the gaseous precursor to the film too far uphill, by a mean 1.6 to 1.9 eV a molecule (47% to 57% of the mean size). Their spread doesn't show this error, and how it's shared among the steps is unknown.", "A random 75 early fragments were searched again, about three times as hard and from another seed. In rev-vdW-DF2 that found a state over 0.1 eV lower (3% of a mean formation energy) in 6 of them, by at most 0.8 eV. The larger ones among them had had about 50 to 65 starts on PET-MAD, where later ones have 112."], "adsorption_energy_eV": {"reaction": "TiI3(g) → TiI3*", "unpaired_electrons_in_the_gas": 1, "rev-vdW-DF2": -3.79, "r²SCAN+rVV10": -3.67, "optB88-vdW": -3.71, "RPBE": -2.11, "range": "1.68 eV, 51% of their mean size (0.12 eV without RPBE)", "signs": "agree"}, "formation_energy_eV": {"reaction": "Ti(solid) + 3 HI(g) → TiI3* + 1.5 H2(g)", "rev-vdW-DF2": -6.18, "r²SCAN+rVV10": -6.49, "optB88-vdW": -6.33, "RPBE": -4.7, "range": "1.79 eV, 30% of their mean size (0.31 eV without RPBE)", "signs": "agree"}, "desorption": {"about": "Whole, by detailed balance with an ideal gas, assuming that every collision sticks with no barrier, on 15 sites a nm². It may react sooner. The adsorbate's atoms vibrate harmonically on a rigid slab, with imaginary modes and those under 50 cm⁻¹ raised to that, which understates the entropy of what is loosely bound.", "°C": [200, 300, 400], "rev-vdW-DF2_zero_point_change_on_adsorbing_eV": 0.02, "free_energy_of_adsorption_at_10_Pa_eV": {"rev-vdW-DF2": [-2.33, -2.04, -1.75], "r²SCAN+rVV10": [-2.21, -1.92, -1.63], "optB88-vdW": [-2.25, -1.96, -1.67], "RPBE": [-0.65, -0.36, -0.07]}, "log10_rate_constant_per_s": {"rev-vdW-DF2": [-21.2, -14.4, -9.6], "r²SCAN+rVV10": [-19.9, -13.3, -8.7], "optB88-vdW": [-20.4, -13.7, -9.0], "RPBE": [-3.3, 0.4, 3.0], "range": [17.9, 14.8, 12.6], "range_without_RPBE": [1.3, 1.1, 0.9]}}, "in_rev-vdW-DF2": {"bonded": "Ti to 2 Si and 3 Ti; I to 1 Ti (×2); I to 2 Ti", "bonds_to_the_slab_Å": {"Ti1–Si(s)": [2.51, 2.54], "Ti1–Ti(s)": [3.19, 3.27, 3.32], "I2–Ti(s)": [2.86], "I3–Ti(s)": [3.04, 3.14], "I4–Ti(s)": [2.9]}, "own_bonds_Å": {"Ti1–I2": 2.71, "Ti1–I3": 2.77, "Ti1–I4": 2.68}, "bader_charge_e": -0.28, "bader_charges_e": {"Ti1": 1.29, "I2": -0.53, "I3": -0.52, "I4": -0.52}, "work_function_eV": {"clean": 4.59, "with_it": 4.51}, "d_band_centre_of_the_bonded_atoms_when_clean_eV": 1.02, "largest_move_of_a_slab_atom_Å": 0.19, "wavenumbers_cm-1": "32 38 43 51 61 71 79 86 112 200 246 259", "poses_and_their_eV_above_it_on_the_structures_mesh": [["Ti to 2 Si and 3 Ti; I to 1 Ti (×2); I to 2 Ti", 0.0], ["Ti to 1 Si and 1 Ti; I to 1 Ti (×3)", 0.04], ["Ti to 2 Si and 3 Ti; I to 1 Ti (×2); I to 2 Ti", 0.3]], "structure_Å": "Ti1 0.00 0.00 1.59; I2 -0.12 2.51 2.61; I3 -2.65 -0.67 2.08; I4 2.02 -1.44 2.62; Si(s) 0.44 0.38 -0.85; Ti(s) -2.15 0.32 -0.75; Ti(s) 2.15 -1.59 -0.27; Ti(s) -0.13 2.76 -0.24; Si(s) -0.43 -1.77 -0.17; Ti(s) -2.80 -2.70 -0.31"}, "run_times": ["a search for a fragment's poses with the learned potential PET-MAD (68 atoms): 419 s on 16 vCPUs (Intel Xeon).", "relaxations with a learned potential, and not DFT (68 atoms): 18 s on one shared H100.", "rev-vdW-DF2 relaxation of a slab, 5 runs (64 to 68 atoms): 52 to 194 s each on 16 vCPUs (AMD EPYC, Intel Xeon).", "rev-vdW-DF2 single point on a slab, with a search for lower electronic states, 4 runs (64 to 68 atoms): 60 to 399 s each on 16 vCPUs (AMD EPYC, Intel Xeon).", "r²SCAN+rVV10 single point on a slab, with a search for lower electronic states, 2 runs (64 to 68 atoms): 96 to 346 s each on 16 vCPUs (AMD EPYC, Intel Xeon).", "optB88-vdW single point on a slab, with a search for lower electronic states, 2 runs (64 to 68 atoms): 28 to 72 s each on 16 vCPUs (AMD EPYC, Intel Xeon).", "RPBE single point on a slab, with a search for lower electronic states, 2 runs (64 to 68 atoms): 24 to 32 s each on 16 vCPUs (AMD EPYC, Intel Xeon).", "rev-vdW-DF2 force constants of an adsorbate by finite differences in the DFT code (68 atoms): 266 s on 16 vCPUs (AMD EPYC)."]}